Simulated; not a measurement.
{"formula": "Mn3FeAl4", "space_group": "P4/mmm", "property": "shifts of the vibrations at Γ with pressure", "method": {"name": "harmonic modes at Γ, from force constants by displacements in r²SCAN, in cells with 2% less and more volume, with the shape and atoms relaxed, in the same magnetic order", "program": "The DFT code, with our own scripts for the modes and their slopes", "known_error": "In our only test on a metal, Sb, the slope was nearly twice the measured one, while in 14 insulators without moments, half of 62 measured slopes, all under 10 cm⁻¹ per GPa, were met within 0.4."}, "notes": ["A Grüneisen parameter is −d ln ν/d ln V, and a slope is that times the frequency over the bulk modulus, both at zero pressure and 0 K.", "In our tests, two codes' Grüneisen parameters differed by up to 0.15 for lines above 170 cm⁻¹, and mostly by up to 0.4 for those from 90 to 150, and none under 90 was compared. For a line near 90 cm⁻¹ that pressure softens fast, they were −5.9 and −4.4.", "In our tests on 20 non-magnetic metals in r²SCAN, 1.5 times the k-points along each axis changed the highest line's Grüneisen parameter by 3% or less in 18, and by 10 and 14% in the other two.", "The k-points can move a metal's low modes far: in our tests a denser mesh raised one by half in one metal, and made a large imaginary one real in another.", "Wavevectors q are in the reciprocal axes of the conventional cell.", "The remaining notes are on the crystal's structure and ground state.", "r²SCAN puts the magnetic metals Cr, Fe and Co too low in energy beside many of their compounds, so one that has been made can seem unstable, most of all where that element is among its competing phases.", "r²SCAN can give a metal moments that are too large, or that the real one lacks, and can choose the wrong order.", "r²SCAN's large moments on Mn made several metals' volumes over 5% too large in our tests."], "caution": "Some of these results are doubtful; see the notes after them.", "values": {"highest_mode_slope_cm-1_per_GPa": 5.7, "highest_mode_gruneisen_parameter": 1.78, "least_gruneisen_parameter_of_modes_from_50_cm-1": 0.7, "modes": [{"frequency_cm-1": 102, "symmetry": "Eg", "allowed_in": "Raman", "gruneisen_parameter": 1.7, "slope_cm-1_per_GPa": 1.7, "kinetic_energy_and_motion": "Mn 69%, Al 31%"}, {"frequency_cm-1": 109, "symmetry": "Eu", "allowed_in": "infrared", "gruneisen_parameter": 1.7, "slope_cm-1_per_GPa": 1.7, "kinetic_energy_and_motion": "Fe 40%, Mn 35%, Al 26%"}, {"frequency_cm-1": 109, "symmetry": "A2u", "allowed_in": "infrared", "gruneisen_parameter": 0.7, "slope_cm-1_per_GPa": 0.7, "kinetic_energy_and_motion": "Fe 35%, Mn 35%, Al 30%"}, {"frequency_cm-1": 112, "symmetry": "A1g", "allowed_in": "Raman", "gruneisen_parameter": 0.8, "slope_cm-1_per_GPa": 0.8, "kinetic_energy_and_motion": "Mn 70%, Al 30%"}, {"frequency_cm-1": 170, "symmetry": "Eu", "allowed_in": "infrared", "gruneisen_parameter": 1.76, "slope_cm-1_per_GPa": 2.8, "kinetic_energy_and_motion": "Mn 73%, Fe 26%"}, {"frequency_cm-1": 195, "symmetry": "A2u", "allowed_in": "infrared", "gruneisen_parameter": 1.55, "slope_cm-1_per_GPa": 2.9, "kinetic_energy_and_motion": "Mn 77%, Fe 23%"}, {"frequency_cm-1": 232, "symmetry": "Eg", "allowed_in": "Raman", "gruneisen_parameter": 1.6, "slope_cm-1_per_GPa": 3.5, "kinetic_energy_and_motion": "Al 98%"}, {"frequency_cm-1": 254, "symmetry": "A1g", "allowed_in": "Raman", "gruneisen_parameter": 2.21, "slope_cm-1_per_GPa": 5.3, "kinetic_energy_and_motion": "Al 99%"}, {"frequency_cm-1": 260, "symmetry": "Eu", "allowed_in": "infrared", "gruneisen_parameter": 1.67, "slope_cm-1_per_GPa": 4.1, "kinetic_energy_and_motion": "Al 74%"}, {"frequency_cm-1": 266, "symmetry": "Eg", "allowed_in": "Raman", "gruneisen_parameter": 1.62, "slope_cm-1_per_GPa": 4.1, "kinetic_energy_and_motion": "Al 71%, Mn 29%"}, {"frequency_cm-1": 282, "symmetry": "Eu", "allowed_in": "infrared", "gruneisen_parameter": 1.61, "slope_cm-1_per_GPa": 4.3, "kinetic_energy_and_motion": "Al 67%, Mn 31%"}, {"frequency_cm-1": 309, "symmetry": "A1g", "allowed_in": "Raman", "gruneisen_parameter": 1.9, "slope_cm-1_per_GPa": 5.6, "kinetic_energy_and_motion": "Al 71%, Mn 29%"}, {"frequency_cm-1": 313, "symmetry": "A2u", "allowed_in": "infrared", "gruneisen_parameter": 2.02, "slope_cm-1_per_GPa": 6.0, "kinetic_energy_and_motion": "Al 70%, Mn 22%"}, {"frequency_cm-1": 335, "symmetry": "A2u", "allowed_in": "infrared", "gruneisen_parameter": 1.78, "slope_cm-1_per_GPa": 5.7, "kinetic_energy_and_motion": "Al 67%, Mn 17%, Fe 16%"}], "bulk_modulus_GPa": 105, "percent_change_of_axes_for_1_percent_of_volume": {"a": 0.25, "c": 0.5}}, "structure": {"cell": {"a": 2.754, "c": 14.367}, "sites": [["Mn", "1a", 0, 0, 0], ["Mn", "2g", 0, 0, 0.2523], ["Fe", "1b", 0, 0, 0.5], ["Al", "2h", 0.5, 0.5, 0.1263], ["Al", "2h", 0.5, 0.5, 0.3776]], "relaxed_in": "r²SCAN", "starting_structure": "a calculated one from the Alexandria database"}, "ground_state": {"method": "r²SCAN", "program": "dft", "energy_above_hull_meV_per_atom": 14, "magnetic_order": "ferrimagnetic"}, "notes_on_the_results": {"notes": ["If it's really a metal, free electrons largely hide the infrared lines.", "Its harmonic spectrum, by frozen waves, has a mode of 79i cm⁻¹ at q = (1/4, 1/4, 1/2), so the crystal may distort at 0 K, and all of this is for the undistorted structure. r²SCAN can invent an imaginary mode in a magnetic metal: in our test it gave a stable ferromagnet (hcp Co) a large one, in two programs."]}, "run_times": {"this_property": ["r²SCAN relaxation in a fixed cell, 7 runs (8 atoms, 784 k-points, spin-polarised): from 9 s (2 steps) to 23 s (4 steps) on 16 vCPUs (AMD EPYC), summing to 1.8 min.", "r²SCAN finite-difference Γ-point phonons with their ground state, 3 runs (8 atoms, 784 k-points, spin-polarised): 2.8 to 3.3 min each on 16 vCPUs (AMD EPYC), summing to 9.4 min.", "Together these used 3.0 vCPU-hours."]}}